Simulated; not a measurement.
{"formula": "NaMgAs", "space_group": "P4/nmm", "property": "surface energy and band edges", "of": {"face": "(1 0 1)", "termination": "Na, with Mg at 0.50 Å beneath it as cut"}, "method": {"name": "r²SCAN on a slab, with HSE06 for the band edges that are marked so", "program": "dft", "known_error": "In our tests on ten faces, ionisation energies were on average 0.4 eV off in HSE06 and 0.8 in r²SCAN, and up to 1.1 and 1.7 too low (MgO), and seven faces' affinities 0.3 and 0.4 eV off on average, and up to 0.9 and 1.2; the surface energy is untested."}, "notes": ["The band edges are the crystal's own, and leave out the face's states in the gap.", "The cut breaks 10.9 Na–As (3.29 Å) and 5.4 Mg–As (2.68 Å) bonds per nm², for the two new faces together.", "The slab is bare and stoichiometric. A learned potential (PET-OMat) chose its cut and starting positions, from which r²SCAN relaxed it, with its middle held. A reconstruction may have been missed.", "The remaining notes are on the crystal's structure and ground state.", "The gap in r²SCAN is typically 20 to 30% too narrow, by our tests."], "structure": {"origin_choice": 2, "cell": {"a": 4.393, "c": 7.111}, "sites": [["Na", "2c", 0.25, 0.25, 0.3674], ["Mg", "2a", 0.75, 0.25, 0], ["As", "2c", 0.25, 0.25, 0.7843]], "relaxed_in": "r²SCAN", "starting_structure": "a measured one from the Crystallography Open Database", "slab": {"atoms": 36, "thickness_A": 22.4, "surface_cell": {"a": 4.39, "b": 8.36, "gamma": 90.0}}}, "values": {"surface_energy_J_per_m2": 0.52, "ionisation_energy_eV": 3.55, "electron_affinity_eV": 1.85, "ionisation_energy_hse06_eV": 3.73, "electron_affinity_hse06_eV": 1.95, "gap_at_face_eV": 1.58, "empty_surface_states_below_conduction_bottom_eV": 0.12, "tensile_surface_stress_averaged_over_directions_N_per_m": 0.5, "outer_atoms_move_out_from_slab_middle_A": {"Na": -0.35}}, "ground_state": {"method": "r²SCAN", "program": "dft", "energy_above_hull_meV_per_atom": 0, "magnetic_order": "none"}, "run_times": {"this_property": ["The learned potential PET-OMat, first guess at the structure, which DFT may not use (6 atoms): 7 s on 4 vCPUs (AMD EPYC).", "The learned potential PET-OMat, screening and relaxations of candidate slabs, 3 runs (at most 128 atoms): from 28 s (1 face) to 2.4 min (12 faces) on 16 vCPUs (AMD EPYC), summing to 3.7 min.", "r²SCAN relaxation in a fixed cell, 2 runs (16 k-points, cell with vacuum): 12 s (12 atoms, 3 steps) and 21 s (18 atoms, 2 steps) on 4 vCPUs (Intel Xeon).", "r²SCAN relaxation in a fixed cell, 6 runs (cell with vacuum): from 17 s (24 atoms, 8 k-points, 4 steps) to 1.7 min (72 atoms, 8 k-points, 5 steps) on 16 vCPUs (Intel Xeon), summing to 4.4 min.", "r²SCAN single point, 12 runs: from 5 s (6 atoms, 100 k-points) to 30 s (24 atoms, 15 k-points, cell with vacuum) on 4 vCPUs (Intel Xeon), summing to 2.7 min.", "r²SCAN single point, 5 runs (cell with vacuum): from 20 s (36 atoms, 15 k-points) to 2.5 min (72 atoms, 14 k-points) on 16 vCPUs (Intel Xeon), summing to 4.2 min.", "r²SCAN single point with band energies, 4 runs (cell with vacuum): from 11 s (18 atoms, 25 k-points, bands at 23 k-points) to 3.8 min (72 atoms, 14 k-points, bands at 21 k-points) on 16 vCPUs (Intel Xeon), summing to 6.0 min.", "r²SCAN single point with band energies, 2 runs (6 atoms, bands at 1 k-point): 5 s (64 k-points) and 5 s (75 k-points) on 4 vCPUs (Intel Xeon).", "HSE06 single point with band energies (6 atoms, 64 k-points, bands at 1 k-point): 13 s on 16 vCPUs (AMD EPYC).", "HSE06 single point, 4 runs (cell with vacuum): from 12 s (12 atoms, 9 k-points) to 5.3 min (48 atoms, 8 k-points) on 16 vCPUs (Intel Xeon), summing to 7.5 min.", "Together these used 7.2 vCPU-hours.", "These runs were for 4 cuts of its faces together."]}}